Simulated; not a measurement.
{"formula": "Zr3N2", "space_group": "R-3c", "property": "relaxed structure and formation energy", "method": {"name": "r²SCAN", "program": "dft", "known_error": "On compounds other than oxides and halides in our tests, it missed measured formation enthalpies by 0.06 eV per atom and volumes by 1.6% on average. Its competing phases and elements may have used one too. Put on one zero, their energies agreed within 0.13 meV per atom in nine of ten, but about one magnetic run in fifty ended in another state."}, "notes": ["A learned potential took the relaxation's first steps, and DFT finished it. No distortion of lower symmetry was looked for, except any that an order of spins or orbitals brings, so the crystal may be unstable against one.", "The hull is built from a list of measured and predicted phases of these elements, in the same method. Most of those were relaxed by a learned potential and then loosely by DFT, which in a few left the potential's cell as it was.", "In our tests the cohesive energies of 22 transition metals missed by 0.4 eV per atom on average, and a compound carries its elements' errors in proportion.", "The states at the Fermi level are averaged over about 0.1 eV.", "The formation energy is relative to ω-Zr (lower in r²SCAN than its usual form) and N₂ molecules.", "The relaxed crystal is itself among the listed phases, one from the Materials Project."], "structure": {"cell": {"a": 5.646, "c": 15.712}, "sites": [["Zr", "18e", 0.3252, 0, 0.25], ["N", "12c", 0, 0, 0.1615]], "relaxed_in": "r²SCAN", "before_relaxation": {"source": "a calculated one from the Materials Project", "space_group": "R-3c", "cell": {"a": 5.65, "c": 15.708}, "sites": [["Zr", "18e", 0.3252, 0, 0.25], ["N", "12c", 0, 0, 0.1615]]}}, "values": {"formation_energy_eV_per_atom": -1.579, "energy_above_hull_meV_per_atom": 31, "cohesive_energy_eV_per_atom": 6.91, "band_gap_eV": 0.0, "states_at_fermi_level_per_eV_per_atom": 0.38, "unenhanced_sommerfeld_coefficient_mJ_per_K2_per_mol_of_atoms": 0.9, "density_g_per_cm3": 6.93, "volume_Å3_per_atom": 14.46, "magnetic_order": "none", "dimensions_of_bonding": 3, "is_polar": false, "nearest_neighbours_Å": {"Zr–N": 2.27}, "neighbours": {"Zr": "4 N (2 at 2.27 and 2 at 2.30 Å) and 12 Zr at 3.18 to 3.30 Å", "N": "6 Zr (3 at 2.27 and 3 at 2.30 Å)"}, "lowest_mixture_of_other_formulas": [{"formula": "Zr2N", "space_group": "P4_2/mnm", "share_of_atoms": 0.6, "formation_energy_eV_per_atom": -1.38, "structure_is_from": "the Materials Project"}, {"formula": "ZrN", "space_group": "P6_3/mmc", "share_of_atoms": 0.4, "formation_energy_eV_per_atom": -1.953, "structure_is_from": "our own calculations"}], "energy_above_that_mixture_meV_per_atom": 31}, "notes_on_the_results": {"notes": ["Through its 4 N, Zr shares edges with 4 Zr, and corners with 12 Zr (Zr–N–Zr 90 to 176°).", "Another structure of this formula, one built by analogy with a form of Hf₃N₂, in space group R-3m, lies 16 meV per atom below the crystal. That structure has a formation energy of −1.595 eV per atom and 14.6 Å³ per atom, and is listed with 5 atoms in its primitive cell. On its own mesh of k-points, that structure's gap is zero in r²SCAN.", "The ZrN in the mixture lies 16 meV per atom below a measured form, which is in space group Fm-3m (COD 1538058).", "No lower state came from starting with parallel spins."]}, "run_times": {"relaxation_and_ground_state": ["The learned potential PET-MAD, first guess at the structure, which DFT may not use (10 atoms): 11 s on 4 vCPUs (Intel Xeon).", "r²SCAN single point, 5 runs (10 atoms): from 4 s (245 k-points, light settings) to 21 s (245 k-points, spin-polarised, light settings) on 4 vCPUs, summing to 48 s.", "r²SCAN relaxation (10 atoms, 320 k-points, 6 steps): 11 s on 4 vCPUs (Intel Xeon 6975P-C).", "r²SCAN single point with band energies (10 atoms, 7×7×7 k-mesh, bands at 189 k-points): 11 s on 4 vCPUs (AMD EPYC 9R45).", "Together these used 5.4 vCPU-minutes."]}}